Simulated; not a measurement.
{"formula": "MnSbO4", "space_group": "Pbcn", "property": "Mössbauer parameters", "of": {"nucleus": "121Sb"}, "method": {"name": "r²SCAN", "program": "dft", "known_error": "In our tests its isomer shifts missed 16 measured ones by 0.5 mm/s on average, and its quadrupole couplings missed 83 measured ones of various elements, three of them Sb's, by 10% in the median."}, "notes": ["The parameters are for atoms at rest. Velocities are for the γ ray of 37.13 keV. They are calculated without the U, on the structure and in the magnetic order that r²SCAN+U gave. The coupling is eQVzz, for the ground level's tabulated quadrupole moment Q of −543 mb (Stone, IAEA, INDC(NDS)-0833, 2021).", "The hyperfine field rests on the calculated magnetic order, leaves out its orbital and dipolar parts, and isn't given as a value. At Sb in Pd₂MnSb it was 15% too large (Phys. Rev. C 13, OSTI 7362589).", "The isomer shift is against InSb, from the density at the nucleus by a straight line that is fitted to the measured shifts of 16 sites. In our tests that line put InSb itself at +0.47 mm/s, and not at zero. How well it ranks similar crystals hasn't been tested.", "Spin–orbit coupling is left out, which can move the gradients at and beside Sb. In our tests it moved some heavy elements' by next to nothing, and Bi's in Bi₂Se₃ by over half.", "The gradients are those of the magnetic state, whose order, uneven filling of the orbitals or slight distortion can give a site a gradient or an asymmetry that the structure's symmetry forbids.", "The remaining notes are on the crystal's structure and ground state.", "In our tests on oxides, the gap in r²SCAN with a U missed measured ones by 0.5 eV on average, and was about as often too wide as too narrow.", "r²SCAN+U can choose the wrong magnetic order, or give one to a crystal that really has none."], "caution": "The crystal's structure or ground state is in some doubt; see the notes after the results.", "structure": {"cell": {"a": 4.654, "b": 5.591, "c": 10.274}, "sites": [["Mn", "4a", 0, 0, 0], ["Sb", "4c", 0, 0.2957, 0.25], ["O", "8d", 0.1994, 0.2554, 0.0832], ["O", "8d", 0.2349, 0.0278, 0.3293]], "relaxed_in": "r²SCAN+U (U = 1.7 eV on Mn)", "starting_structure": "a calculated one from the Alexandria database"}, "values": {"sites": {"Sb": {"isomer_shift_mm_per_s": 7.97, "quadrupole_coupling_mm_per_s": 4.13, "Vzz_1e21_V_per_m2": -9.43, "asymmetry": 0.1, "Vzz_axis": "towards a neighbouring O", "contact_hyperfine_field_T": null}}}, "ground_state": {"method": "r²SCAN+U", "program": "dft", "energy_above_hull_meV_per_atom": 11, "magnetic_order": "ferromagnetic", "kind_of_order_is_decided_in_this_method": false}, "notes_on_the_results": {"notes": ["At Sb the calculation gives a contact hyperfine field of +46.3 T, counted as positive along the crystal's net spin moment.", "By Löwdin's projections, Sb's valence shell holds 0.99 s and 1.75 p electrons, of which the p orbital along the axis of Vzz holds 0.58 electrons, and the two across it 0.58 each on average. These counts move charge from anions to cations, so they compare only between sites with like neighbours, and to about 0.03 electron. In our tests an imbalance of under 0.2 electron followed the gradient poorly. In a few test crystals an s electron was worth about −19 mm/s of shift, and a p electron +1.", "The remaining notes are on the crystal's structure and ground state.", "The crystal lies 11 meV per atom above another structure of this formula, one built by analogy with a form of CrSbO₄, in space group Cmmm.", "The magnetic order is undecided, since the lowest states are too close to rank with confidence.", "The gap depends on the order: in r²SCAN+U and on the same k-points, another state, with opposed spins and no net moment, has a gap that is 0.23 eV wider.", "The electrons with a U may settle in several states, and this is the lowest that a search found in this cell."]}, "run_times": {"this_property": ["r²SCAN single point (24 atoms, 40 k-points, spin-polarised): 68 s on 4 vCPUs (Intel Xeon).", "r²SCAN single point, 2 runs (24 atoms, 144 k-points, spin-polarised): 27 to 46 s each on 16 vCPUs.", "r²SCAN single point with electric field gradients (24 atoms, 144 k-points, spin-polarised): 24 s on 16 vCPUs (AMD EPYC).", "Together these used 30 vCPU-minutes."]}}